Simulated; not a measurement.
{"formula": "FrNaCdSe2", "space_group": "I-4m2", "property": "relaxed structure and formation energy", "method": {"name": "r²SCAN+rVV10", "program": "dft", "known_error": "On compounds with a large volume per atom in our tests, it missed measured formation enthalpies by 0.06 eV per atom and volumes by 1.7% on average."}, "notes": ["A learned potential took the relaxation's first steps, and DFT finished it. No distortion of lower symmetry was looked for, except any that an order of spins or orbitals brings, so the crystal may be unstable against one.", "The values with spin–orbit coupling rest on a further run, with no atom moved. All the others leave it out.", "The hull is built from a list of measured and predicted phases of these elements, in the same method. Most of those were relaxed by a learned potential and then loosely by DFT, which in a few left the potential's cell as it was.", "Our list of phases has no other structure of this formula, so none was compared.", "Nearly all the compounds of Fr from which the hull is built are copies of like elements' compounds, so a missing competing phase is likelier than usual.", "Francium has no stable isotope, so this crystal is radioactive.", "The gap in r²SCAN+rVV10 is typically 20 to 30% too narrow, by our tests.", "With spin–orbit coupling a gap in r²SCAN+rVV10 is usually too narrow, so it needn't be nearer the real one than the gap without."], "structure": {"cell": {"a": 4.554, "c": 14.812}, "sites": [["Fr", "2a", 0, 0, 0], ["Na", "2c", 0, 0.5, 0.25], ["Cd", "2d", 0, 0.5, 0.75], ["Se", "4e", 0, 0, 0.3545]], "relaxed_in": "r²SCAN+rVV10", "before_relaxation": {"source": "a guess, made by putting other elements into another crystal's structure, with its cell estimated from like compounds, by learned potentials and a fit to DFT's volumes", "space_group": "I-4m2", "cell": {"a": 4.593, "c": 15.01}, "sites": [["Fr", "2a", 0, 0, 0], ["Na", "2c", 0, 0.5, 0.25], ["Cd", "2d", 0, 0.5, 0.75], ["Se", "4e", 0, 0, 0.3546]]}}, "values": {"formation_energy_eV_per_atom": -1.139, "energy_above_hull_meV_per_atom": 0, "band_gap_eV": 1.67, "gap_is_direct": true, "least_direct_gap_eV": 1.67, "density_g_per_cm3": 5.58, "volume_Å3_per_atom": 30.72, "magnetic_order": "none", "formation_energy_with_spin_orbit_eV_per_atom": -1.14, "band_gap_with_spin_orbit_eV": 1.56, "least_direct_gap_with_spin_orbit_eV": 1.56, "dimensions_of_bonding": 3, "is_polar": false, "nearest_neighbours_Å": {"Cd–Se": 2.75, "Na–Se": 2.75, "Fr–Se": 3.87}, "neighbours": {"Fr": "8 Se at 3.87 Å [FrSe₈ cube]", "Na": "4 Se at 2.75 Å and 4 Cd at 3.22 Å [NaSe₄ tetrahedron]", "Cd": "4 Se at 2.75 Å and 4 Na at 3.22 Å [CdSe₄ tetrahedron]", "Se": "2 Na at 2.75 Å, 2 Cd at 2.75 Å and 4 Fr at 3.87 Å"}, "lowest_mixture_of_other_formulas": [{"formula": "Fr2Cd3Se4", "space_group": "Ibam", "share_of_atoms": 0.45, "formation_energy_eV_per_atom": -1.028, "structure_is_by_analogy": true}, {"formula": "Na2Se", "space_group": "Fm-3m", "share_of_atoms": 0.3, "formation_energy_eV_per_atom": -1.253, "structure_is_from": "the Materials Project"}, {"formula": "Fr2CdSe2", "space_group": "Ibam", "share_of_atoms": 0.25, "formation_energy_eV_per_atom": -1.172, "structure_is_by_analogy": true}], "energy_above_that_mixture_meV_per_atom": -8}, "notes_on_the_results": {"notes": ["Through its 4 Se, Na shares edges with 4 Cd, and corners with 4 Na (Na–Se–Na 112°). Through its 4 Se, Cd shares edges with 4 Na, and corners with 4 Cd (Cd–Se–Cd 112°). That count leaves out Fr.", "The formation energy is relative to bcc Fr (a calculated form, as the solid has never been made), bcc Na, hcp Cd and trigonal Se.", "The relaxed crystal is itself among the listed phases, one built by analogy with a form of CsNaCdSe₂.", "No moments survive from a start with parallel spins.", "The band gap is direct, at Γ."]}, "run_times": {"relaxation_and_ground_state": ["The learned potential PET-MAD, first guess at the structure, which DFT may not use (5 atoms): 10 s on 4 vCPUs (Intel Xeon).", "r²SCAN+rVV10 single point, 3 runs (5 atoms): from 17 s (36 k-points) to 58 s (75 k-points, spin-polarised) on 4 vCPUs (Intel Xeon), summing to 1.9 min.", "r²SCAN+rVV10 relaxation (5 atoms, 75 k-points, 6 steps): 1.8 min on 4 vCPUs (Intel Xeon).", "r²SCAN+rVV10 single point with band energies, 2 runs (5 atoms, 75 k-points): 28 s (bands at 3 k-points) and 41 s (bands at 54 k-points) on 4 vCPUs (Intel Xeon).", "r²SCAN+rVV10+SOC single point with band energies (5 atoms, 36 k-points, bands at 8 k-points): 75 s on 4 vCPUs (Intel Xeon).", "r²SCAN+rVV10+SOC single point with band energies (5 atoms, 36 k-points, with a search for the band edges over many further k-points): 30 s on 16 vCPUs (Intel Xeon).", "Together these used 33 vCPU-minutes."]}}